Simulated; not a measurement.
{"formula": "KV(HPO3)2", "space_group": "Cmc2_1", "property": "electronic permittivity and Born charges", "method": {"name": "HSE06 perturbation theory, with the ions held, on the structure from r²SCAN+U (U = 1 eV on V), in its magnetic order", "program": "dft", "known_error": "In our tests of HSE06 on 15 magnetic insulators, beside four in which it gave no value or didn't finish, the electronic permittivity was typically 6% from the measured one, and no crystal's mean error was much over 10%, except in two compounds of Eu, whose values were 20 and 51% too high, but no tested crystal was molecular or hydrogen-bonded."}, "notes": ["The indices and the reflectance, at normal incidence, hold well below the gap and above the vibrations, and the polarisability is by Clausius and Mossotti's relation. A single permittivity is a mean over directions, and the single index and the reflectance follow from the mean electronic permittivity. The principal indices are listed lowest first, and the birefringence is their spread.", "Tensors have x along a and y in the plane of a and b, and a Born tensor is that of the atom at its site's listed position, with a row for each direction of the field. An element's sites are numbered in the structure's order.", "The structure's stability wasn't tested in HSE06.", "The remaining notes are on the crystal's structure and ground state.", "In our tests on oxides, the gap in r²SCAN with a U missed measured ones by 0.5 eV on average, and was about as often too wide as too narrow.", "r²SCAN+U can choose the wrong magnetic order, or give one to a crystal that really has none.", "With a U, an order of the d orbitals can distort a crystal far more than it really does."], "caution": "Some of these results are doubtful; see the notes after them.", "values": {"electronic_permittivity": 2.73, "refractive_index": 1.65, "principal_refractive_indices": [1.567, 1.679, 1.709], "birefringence": 0.142, "reflectance_below_the_gap": 0.061, "electronic_polarisability_Å3_per_formula_unit": 13.2, "electronic_permittivity_tensor": [[2.92, 0, 0], [0, 2.82, 0], [0, 0, 2.46]], "born_charges_e": [{"site": "K", "mean": 1.24, "tensor": [[1.16, 0, 0], [0, 1.16, -0.01], [0, 0, 1.38]]}, {"site": "V", "mean": 3.71, "tensor": [[4.44, 0, 0], [0, 4.02, -0.21], [0, -0.19, 2.68]]}, {"site": "H1", "mean": -0.21, "tensor": [[-0.26, 0, 0], [0, -0.25, 0], [0, 0, -0.12]]}, {"site": "H2", "mean": -0.19, "tensor": [[-0.21, 0, 0], [0, -0.2, 0.01], [0, 0, -0.16]]}, {"site": "P1", "mean": 3.37, "tensor": [[4.05, 0, 0], [0, 3.94, 0.02], [0, 0.07, 2.11]]}, {"site": "P2", "mean": 3.07, "tensor": [[3.96, 0, 0], [0, 3.81, -0.05], [0, 0.08, 1.44]]}, {"site": "O1", "mean": -1.82, "tensor": [[-1.13, 0, 0], [0, -3.06, 0.86], [0, 0.58, -1.28]]}, {"site": "O2", "mean": -1.72, "tensor": [[-1.17, 0, 0], [0, -2.84, 0.04], [0, -0.01, -1.15]]}, {"site": "O3", "mean": -1.81, "tensor": [[-2.64, 0.81, 0.05], [0.76, -1.63, -0.02], [0.12, -0.09, -1.15]]}, {"site": "O4", "mean": -1.92, "tensor": [[-2.78, -0.9, -0.85], [-0.86, -1.66, -0.48], [-0.6, -0.37, -1.3]]}]}, "structure": {"cell": {"a": 5.318, "b": 9.311, "c": 12.186}, "sites": [["K", "4a", 0, 0.1646, 0], ["V", "4a", 0, 0.1683, 0.2954], ["H", "4a", 0, 0.1674, 0.5506], ["H", "4a", 0, 0.4984, 0.7386], ["P", "4a", 0, 0.1661, 0.6649], ["P", "4a", 0, 0.4978, 0.8527], ["O", "4a", 0, 0.0089, 0.6975], ["O", "4a", 0, 0.3472, 0.394], ["O", "8b", 0.2358, 0.4175, 0.8924], ["O", "8b", 0.2383, 0.2463, 0.6983]], "relaxed_in": "r²SCAN+U (U = 1 eV on V)", "starting_structure": "a calculated one from the Materials Cloud three-dimensional crystals database, as copied in the data set Massive Atomic Diversity"}, "ground_state": {"method": "r²SCAN+U", "program": "dft", "energy_above_hull_meV_per_atom": 0, "magnetic_order": "ferromagnetic", "kind_of_order_is_decided_in_this_method": false}, "notes_on_the_results": {"notes": ["Where the gap without exact exchange is narrow or closed, as it is here, HSE06's electronic permittivity can be far off.", "The remaining notes are on the crystal's structure and ground state.", "The crystal's relaxation began in space group P6_3mc with 24 atoms in the primitive cell, and didn't keep that symmetry.", "The magnetic order is undecided, since the lowest states are too close to rank with confidence.", "The gap depends on the order: in r²SCAN+U and on the same k-points, another state, with opposed spins and no net moment, has a gap that is 0.33 eV wider."]}, "run_times": {"this_property": ["HSE06 single point (24 atoms, 32 k-points, spin-polarised): 4.4 min on 16 vCPUs (AMD EPYC).", "HSE06 DFPT permittivity and Born charges with their ground state (24 atoms, 32 k-points, further k-points of its own for the field's response, spin-polarised): 3.9 min on 32 vCPUs (AMD EPYC).", "Together these used 3.2 vCPU-hours."]}}